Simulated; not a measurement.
{"formula": "Cs2Li2TiO4", "space_group": "P-1", "property": "dielectric response", "method": {"name": "r²SCAN perturbation theory, at 0 K", "program": "dft", "known_error": "In our tests against measurements, in r²SCAN, electronic permittivities under 5, in transition metals' compounds, were typically 10% off (4 crystals), and static ones under 20 were 4% off (85, mostly measured at room temperature)."}, "notes": ["The indices and the reflectance, at normal incidence, hold well below the gap and above the vibrations, and the polarisability is by Clausius and Mossotti's relation. A single permittivity is a mean over directions, and the single index and the reflectance follow from the mean electronic permittivity. The principal indices are listed lowest first, and the birefringence is their spread.", "Tensors have x along a and y in the plane of a and b, and a Born tensor is that of the atom at its site's listed position, with a row for each direction of the field. An element's sites are numbered in the structure's order.", "The listed frequencies are harmonic, at Γ and transverse, with each degenerate set given once. Stability away from Γ wasn't calculated.", "The remaining notes are on the crystal's structure and ground state.", "In a wide-gap oxide of Ti, V, Nb, Ta, Mo or W, the gap in r²SCAN is typically 0 to 15% below the measured edge of absorption, by our tests."], "values": {"static_permittivity": 9.71, "electronic_permittivity": 3.13, "ionic_permittivity": 6.58, "refractive_index": 1.77, "principal_refractive_indices": [1.752, 1.775, 1.779], "birefringence": 0.027, "reflectance_below_the_gap": 0.077, "electronic_polarisability_Å3_per_formula_unit": 15.2, "static_permittivity_tensor": [[9.17, -0.31, -1.46], [-0.31, 8.7, 1.01], [-1.46, 1.01, 11.2]], "electronic_permittivity_tensor": [[3.15, 0.01, -0.01], [0.01, 3.09, 0.04], [-0.01, 0.04, 3.15]], "born_charges_e": [{"site": "Cs1", "mean": 1.4, "tensor": [[1.45, 0.03, 0], [-0.01, 1.51, 0], [-0.03, 0.03, 1.24]]}, {"site": "Cs2", "mean": 1.34, "tensor": [[1.4, -0.11, -0.01], [-0.12, 1.33, 0.05], [-0.04, -0.04, 1.29]]}, {"site": "Li1", "mean": 1.03, "tensor": [[1.25, -0.08, 0], [0.01, 0.81, -0.13], [-0.03, -0.15, 1.03]]}, {"site": "Li2", "mean": 1.02, "tensor": [[0.78, 0.02, -0.04], [0.05, 1.17, -0.03], [0.08, 0.13, 1.12]]}, {"site": "Ti", "mean": 3.05, "tensor": [[3.02, 0.19, -0.13], [0.23, 2.74, -0.02], [-0.01, 0.01, 3.39]]}, {"site": "O1", "mean": -1.98, "tensor": [[-2.58, 0.18, -0.69], [0.13, -1.51, 0.13], [-0.71, 0.1, -1.86]]}, {"site": "O2", "mean": -2.01, "tensor": [[-1.57, -0.11, 0.32], [-0.08, -1.58, 0.49], [0.27, 0.56, -2.9]]}, {"site": "O3", "mean": -1.92, "tensor": [[-1.87, 0.58, 0.49], [0.57, -2.05, -0.52], [0.43, -0.63, -1.86]]}, {"site": "O4", "mean": -1.92, "tensor": [[-1.88, -0.69, 0.06], [-0.78, -2.42, 0.02], [0.03, -0.01, -1.47]]}], "infrared_active_frequencies_cm-1": [55, 67, 71, 91, 97, 104, 158, 184, 191, 249, 286, 317, 335, 352, 376, 403, 435, 475, 486, 537, 648, 671, 716, 762], "permittivity_that_each_adds": [0.39, 1.1, 0.28, 0.8, 1.13, 0.95, 0.06, 0.12, 0.07, 0.2, 0.0, 0.04, 0.03, 0.1, 0.12, 0.03, 0.11, 0.12, 0.09, 0.17, 0.24, 0.24, 0.2, 0.01], "other_optical_frequencies_cm-1": [49, 51, 59, 68, 80, 106, 116, 133, 155, 165, 178, 221, 269, 301, 304, 319, 352, 372, 391, 420, 451, 534, 576, 677, 697, 734, 774], "highest_polar_longitudinal_frequency_cm-1": 800}, "structure": {"cell": {"a": 5.795, "b": 5.903, "c": 9.387, "alpha": 83.46, "beta": 74.31, "gamma": 86.66}, "sites": [["Cs", "2i", 0.0308, 0.1474, 0.2831], ["Cs", "2i", 0.2831, 0.7262, 0.0147], ["Li", "2i", 0.1932, 0.5846, 0.4248], ["Li", "2i", 0.4299, 0.1793, 0.4402], ["Ti", "2i", 0.36, 0.3189, 0.7099], ["O", "2i", 0.13, 0.3619, 0.6047], ["O", "2i", 0.2389, 0.2047, 0.8987], ["O", "2i", 0.4038, 0.8626, 0.4021], ["O", "2i", 0.4767, 0.4265, 0.291]], "relaxed_in": "r²SCAN", "starting_structure": "a calculated one from the Materials Project"}, "ground_state": {"method": "r²SCAN", "program": "dft", "energy_above_hull_meV_per_atom": 0, "magnetic_order": "none"}, "notes_on_the_results": {"notes": ["Of the 6.58 that the ions add to the mean permittivity, 1.13 comes from the vibration at 97 cm⁻¹ (kinetic energy 36% Cs, 36% O and 21% Ti), 1.10 from that at 67 cm⁻¹ (65% Cs, 20% O and 12% Ti) and 0.95 from that at 104 cm⁻¹ (36% Cs, 36% O and 22% Ti). The lowest vibration that adds 0.1 or more is at 55 cm⁻¹ (92% Cs), and adds 0.39. The polar vibrations' mean frequency, weighted by what each adds and taken over inverse squares, is 93 cm⁻¹.", "The lowest optical vibration's kinetic energy is 93% Cs, and the highest one's 70% O and 29% Ti.", "The structure's symmetry forbids piezoelectricity."]}, "run_times": {"this_property": ["r²SCAN DFPT Γ-point phonons, permittivity and Born charges with their ground state (18 atoms, 36 k-points, further k-points of its own for the field's response): 99 s on 4 vCPUs (AMD EPYC 9R45)."]}}